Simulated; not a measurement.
{"formula": "Ba2FeO3Br", "space_group": "P4/nmm", "property": "relaxed structure and formation energy", "method": {"name": "r²SCAN+U+rVV10 (U = 2.5 eV on Fe)", "program": "dft", "known_error": "On oxides and halides with a U in our tests, it missed measured formation enthalpies by 0.03 eV per atom and volumes by 2% on average. Its competing phases and elements may have used any of our builds. Put on one zero, their energies agreed within 0.13 meV per atom in nine of ten, but about one magnetic run in fifty ended in another state."}, "notes": ["The hull is built from a list of measured and predicted phases of these elements, in the same method. Most of those were relaxed by a learned potential and then loosely by DFT, which in a few left the potential's cell as it was.", "The energies of the metals with a U, and of O₂, F₂ and Cl₂, each have a shift that is fitted to measured formation enthalpies.", "A label such as Ba1 counts that element's sites, in the structure's order.", "The formation energy is relative to bcc Ba, Fe's fitted energy, O₂'s fitted energy and solid Br₂.", "Our list of phases has no other structure of this formula, so none was compared.", "Its gap is called direct or indirect in the zone of the magnetic cell, which is twice as large as the crystal's primitive cell and folds its bands.", "In our tests on oxides, the gap in r²SCAN with a U missed measured ones by 0.5 eV on average, and was about as often too wide as too narrow.", "r²SCAN+U+rVV10 can choose the wrong magnetic order, or give one to a crystal that really has none."], "values": {"formation_energy_eV_per_atom": -2.525, "energy_above_hull_meV_per_atom": 0, "band_gap_eV": 2.84, "gap_is_direct": false, "least_direct_gap_eV": 2.85, "density_g_per_cm3": 5.85, "volume_Å3_per_atom": 18.58, "magnetic_order": "antiferromagnetic", "kind_of_order_is_decided_in_this_method": true, "net_moment_μB_per_formula_unit": 0.0, "dimensions_of_bonding": 3, "is_polar": false, "nearest_neighbours_Å": {"Fe–O": 1.89, "Ba–O": 2.68, "Ba–Br": 3.22}, "neighbours": {"Ba1": "9 O (1 at 2.68, 4 at 2.84 and 4 at 2.88 Å)", "Ba2": "4 O at 2.70 Å, 5 Br (4 at 3.22 and 1 at 3.88 Å), 4 Fe at 3.56 Å and 1 Ba at 3.76 Å", "Fe": "5 O (1 at 1.89 and 4 at 2.06 Å) [FeO₅ square pyramid]", "O1": "1 Fe at 1.89 Å and 5 Ba (1 at 2.68 and 4 at 2.88 Å)", "O2": "2 Fe at 2.06 Å (162° apart) and 4 Ba (2 at 2.70 and 2 at 2.84 Å)", "Br": "5 Ba (4 at 3.22 and 1 at 3.88 Å)"}, "shortest_distances_of_other_pairs_Å": {"Ba–Fe": 3.32}, "lowest_mixture_of_other_formulas": [{"formula": "Ba3Fe2O5Br2", "space_group": "I2_13", "share_of_atoms": 0.429, "formation_energy_eV_per_atom": -2.452, "structure_is_from": "the Materials Project"}, {"formula": "Ba3Fe2O6", "space_group": "I4/mmm", "share_of_atoms": 0.393, "formation_energy_eV_per_atom": -2.486, "structure_is_by_analogy": true}, {"formula": "Ba2OBr2", "space_group": "Ibam", "share_of_atoms": 0.179, "formation_energy_eV_per_atom": -2.758, "structure_is_from": "the Materials Project"}], "energy_above_that_mixture_meV_per_atom": -5}, "structure": {"origin_choice": 2, "cell": {"a": 4.062, "c": 15.767}, "sites": [["Ba", "2c", 0.25, 0.25, 0.0921], ["Ba", "2c", 0.25, 0.25, 0.3309], ["Fe", "2c", 0.25, 0.25, 0.8026], ["O", "2c", 0.25, 0.25, 0.9222], ["O", "4f", 0.75, 0.25, 0.2178], ["Br", "2c", 0.25, 0.25, 0.5768]], "relaxed_in": "r²SCAN+U+rVV10 (U = 2.5 eV on Fe)", "before_relaxation": {"source": "a calculated one from the Materials Project", "space_group": "P4/nmm", "origin_choice": 2, "cell": {"a": 4.139, "c": 15.976}, "sites": [["Ba", "2c", 0.25, 0.25, 0.094], ["Ba", "2c", 0.25, 0.25, 0.3332], ["Fe", "2c", 0.25, 0.25, 0.8014], ["O", "2c", 0.25, 0.25, 0.9212], ["O", "4f", 0.75, 0.25, 0.2199], ["Br", "2c", 0.25, 0.25, 0.5786]]}}, "notes_on_the_results": {"notes": ["DFT reaches this structure both by itself and after a learned potential has taken the relaxation's first steps. No distortion of lower symmetry was looked for, except any that an order of spins or orbitals brings, so the crystal may be unstable against one.", "Through its 9 O, Ba1 shares faces with 5 Ba and 4 Fe, edges with 4 Ba, and corners with 8 Ba and 1 Fe. Through its 4 O and 5 Br, Ba2 shares faces with 5 Ba, edges with 4 Ba and 4 Fe, and corners with 8 Ba. Through its 5 O, Fe shares faces with 4 Ba, edges with 4 Ba, and corners with 1 Ba and 4 Fe (Fe–O–Fe 162°).", "The strongest bonds, judged by their lengths, form a three-dimensional network, which would be layers without the Ba–Br bonds of 3.88 Å or more.", "Occupations of the d shells' natural orbitals, out of 1 for each spin, with U = 2.5 eV on Fe: Fe, majority 1.00 × 3, 0.99 × 2 and minority 0.27, 0.26, 0.14 × 2, 0.10."]}, "run_times": {"relaxation_and_ground_state": ["r²SCAN+U+rVV10 single point, 8 runs (14 atoms, spin-polarised): from 9 s (32 k-points) to 31 s (256 k-points) on 4 vCPUs, summing to 3.0 min.", "r²SCAN+U+rVV10 single point, 4 runs (28 atoms, spin-polarised, light settings): from 7 s to 20 s (both of those: 50 k-points) on 16 vCPUs, summing to 55 s.", "r²SCAN+U+rVV10 relaxation, 4 runs (spin-polarised): from 26 s (14 atoms, 32 k-points, 5 steps) to 78 s (14 atoms, 64 k-points, 8 steps) on 4 vCPUs, summing to 2.8 min.", "r²SCAN+U+rVV10 relaxation, 2 runs (spin-polarised, 2 steps): 7 s (14 atoms, 32 k-points) and 16 s (28 atoms, 80 k-points) on 16 vCPUs.", "r²SCAN+U+rVV10 single point (14 atoms, 72 k-points, light settings): 30 s on 4 vCPUs (Intel Xeon).", "r²SCAN+U+rVV10 single point with band energies (28 atoms, 80 k-points, bands at 48 k-points, spin-polarised): 46 s on 16 vCPUs (AMD EPYC).", "r²SCAN+U+rVV10 single point with band energies, 2 runs (28 atoms, 80 k-points, spin-polarised): 65 s (bands at 7 k-points) and 1.7 min (bands at 30 k-points) on 4 vCPUs.", "Together these used 69 vCPU-minutes."]}}